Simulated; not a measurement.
{"material": "amorphous Ge₃₃Se₆₇", "nominal_atomic_percent": {"Ge": 33.0, "Se": 67.0}, "how_its_cells_were_made": "A learned potential (a NEP) cooled 6 melts of about 100 atoms (starting temperature 1200 K) at 0.7 K/ps, under 0.3 GPa, and another, PET-MAD, annealed them. VASP, in r²SCAN+rVV10 without spin, then relaxed each glass's atoms and volume at 0 K. The melts were cooled under a load, which was chosen to bring six trial glasses near their measured densities. So fast a quench leaves more disorder than a real glass has, and the composition may really crystallise or unmix.", "cell": "Number 6 of 6. One cell's values scatter about the glass's.", "atoms_in_the_cell": {"Ge": 33, "Se": 67}, "structure": {"method": "A learned potential's quench, last relaxed in r²SCAN+rVV10 by our DFT code.", "cubic_cell_side_angstrom": 14.534, "positions_angstrom": {"Ge": [[11.9, 8.74, 7.41], [5.72, 10.27, 3.17], [14.53, 3.96, 2.23], [12.78, 0.95, 0.56], [10.53, 13.99, 6.23], [8.75, 1.18, 0.6], [10.8, 13.14, 2.74], [2.55, 9.56, 1.48], [14.11, 12.17, 1.07], [8.34, 7.82, 2.12], [9.15, 9.99, 11.76], [3.62, 4.14, 2.34], [1.64, 4.08, 5.28], [7.1, 3.67, 2.63], [2.45, 12.43, 7.85], [4.1, 13.09, 4.8], [9.08, 11.07, 4.74], [6.62, 3.81, 9.63], [13.81, 10.94, 10.09], [4.6, 6.7, 9.77], [13.26, 6.21, 5.13], [3.66, 8.55, 12.81], [14.36, 13.79, 12.37], [4.8, 2.18, 5.08], [10.93, 7.53, 12.17], [2.91, 9.8, 9.61], [3.23, 0.65, 11.84], [4.47, 3.27, 10.75], [3.97, 12.11, 9.81], [7.51, 12.49, 10.94], [9.14, 2.13, 7.82], [9.49, 4.88, 0.15], [9.83, 7.25, 4.83]], "Se": [[10.6, 8.21, 2.79], [6.28, 5.8, 8.4], [12.19, 0.08, 12.99], [3.69, 12.86, 12.04], [3.98, 11.33, 6.38], [7.99, 6.71, 0.01], [1.02, 10.47, 8.23], [12.96, 7.59, 10.86], [5.58, 5.07, 1.37], [9.65, 11.73, 10.24], [8.28, 13.65, 14.07], [7.17, 9.72, 1.36], [5.58, 8.03, 11.51], [0.25, 5.32, 6.73], [5.59, 0.08, 5.83], [12.13, 13.15, 4.68], [8.54, 12.88, 2.89], [11.78, 11.67, 1.19], [0.31, 11.7, 13.43], [8.81, 4.06, 10.58], [1.22, 1.07, 12.97], [9.65, 1.61, 5.58], [11.93, 14.49, 8.07], [1.86, 3.88, 0.77], [6.17, 12.35, 8.98], [1.28, 7.8, 0.51], [3.37, 1.45, 9.63], [6.55, 3.79, 4.96], [1.74, 8.94, 11.47], [10.83, 0.96, 2.03], [11.45, 5.6, 13.48], [9.45, 4.24, 2.45], [0.15, 2.58, 4.12], [9.1, 2.84, 13.48], [12.26, 6.79, 8.79], [3.7, 8.13, 8.13], [12.14, 10.94, 8.16], [13.77, 6.15, 2.8], [1.46, 14.34, 6.89], [13.04, 3.29, 0.47], [10.78, 9.53, 13.43], [8.77, 12.57, 6.72], [3.75, 1.87, 3.0], [6.81, 1.87, 8.29], [7.51, 0.08, 11.98], [13.23, 8.56, 5.41], [3.86, 8.77, 3.3], [10.07, 0.56, 9.37], [3.01, 5.13, 10.55], [7.57, 6.84, 4.15], [3.06, 6.66, 14.06], [6.74, 10.26, 5.24], [3.2, 2.98, 6.68], [4.84, 12.45, 2.62], [6.86, 1.4, 1.97], [2.88, 5.63, 4.02], [14.43, 13.42, 10.08], [7.1, 10.85, 12.62], [14.49, 14.42, 1.79], [1.81, 13.76, 4.64], [11.08, 5.31, 5.53], [9.04, 7.8, 10.77], [9.59, 8.63, 6.74], [3.97, 10.41, 14.31], [9.73, 4.38, 8.43], [4.59, 2.3, 12.92], [0.91, 10.9, 2.59]]}}, "density": {"method": "The volume that VASP's r²SCAN+rVV10 gave after the learned potential's quench.", "known_error": "It was about 4% under the measured density in 32 chalcogenide glasses and films.", "g_per_cm3": 4.16}, "thermal_conductivity": {"method": "Calculated by the harmonic theory of Allen and Feldman, in r²SCAN+rVV10 without spin, by our plane-wave PAW DFT code. That relaxed the cell's atoms again at its volume, to 0.003 eV/Å, and found its force constants by perturbation theory, at 300 eV and Γ. They were interpolated to 4×4×4 wavevectors, with the long-ranged forces of the Born charges. A mode's diffusivity sums its couplings to the others by the heat flux, and we gave that sum's delta function a Gaussian's standard deviation of 0.41 meV, which is four spacings of the lower half of the modes. The modes have Bose–Einstein statistics, and the structure is frozen at every temperature. Anharmonicity, the long free paths of sound waves, any electrons' heat and a film's interfaces are left out.", "known_error": "It usually reads low, and it failed its check on changes. For about 35 chalcogenide glasses and films at room temperature, it gave a median of about 0.75 of the measured value, and 0.6 to 1.15 for eight in ten. Most bulk selenides read about 0.7, as did Ge₂Sb₂Te₅, the best-measured film, while one laboratory's films and two Te-rich glasses mostly read high. It followed the changes among bulk Ge–Ga–Se glasses, but among like tellurides it did worse than assuming none. Other temperatures are unchecked, and many such glasses soften or crystallise below 600 K.", "at_300_k_w_per_m_k": 0.16, "along_x_y_and_z_at_300_k_w_per_m_k": [0.154, 0.184, 0.141], "by_temperature_w_per_m_k": {"100 K": 0.139, "150 K": 0.15, "200 K": 0.156, "250 K": 0.158, "300 K": 0.16, "400 K": 0.162, "500 K": 0.163, "600 K": 0.163}}, "dielectric_response": {"method": "Perturbation theory in r²SCAN+rVV10 by our DFT code, on one shifted k-point, with the ions' part from the harmonic modes at Γ. One soft mode can dominate that part in a cell.", "known_error": "These weren't checked against measurements, and defect levels in a quenched cell's gap can inflate them. In 99 chalcogenide cells the electronic constant was a median 6% above that of a method in VASP, and the static one 9%.", "electronic_dielectric_constant": 6.45, "static_dielectric_constant": 8.86, "mean_born_charges_e": {"Ge": 2.35, "Se": -1.16}}, "run_times": ["r²SCAN+rVV10 relaxation, perturbation theory with a field and Allen–Feldman sums in our DFT code (100 atoms): 985 s on 16 vCPUs (AMD EPYC)."]}